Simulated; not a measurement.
{"formula": "Sr3CdPtO6", "space_group": "R-3c", "property": "lattice thermal conductivity", "of": {"temperature_K": 300}, "method": {"name": "the phonons' Boltzmann equation with three-phonon, four-phonon and isotope scattering, and wave-like tunnelling between branches, on forces from r²SCAN", "program": "The DFT code, phono3py 4.13 and FourPhonon 1.3, with our own scripts for the force constants", "known_error": "In our test of r²SCAN near 300 K on 44 crystals that are bonded in three dimensions, it lay typically 13% above single crystals' measured values and 50% above polycrystals', and one in ten was off by a factor of 2."}, "notes": ["The conductivity is a mean over directions, for the perfect lattice as it is at 0 K, whether or not that survives to this temperature.", "The force constants were fitted to the forces in 64 randomly displaced supercells, with Born charges found by perturbation theory with r²SCAN.", "The strongest bonds set the cubic forces' share, which says little of a loosely held atom.", "The carriers' medians are weighted by the heat that each mode carries, and that of the free path needn't be the product of the other two. These medians follow whichever modes still carry the heat, so more scattering can raise them.", "Branches are counted from the lowest at each wavevector.", "The phonons' mesh has 375 wavevectors, and a listed mode's share of the heat is that of all its equivalent wavevectors together. The modes nearest Γ also stand for the longer waves that the mesh misses, so their shares, and those of the lowest frequencies, depend on the mesh.", "Tunnelling between branches is in the conductivity, and is left out of the shares of the heat and of the medians.", "Wavevectors q are in the reciprocal axes of the conventional cell.", "The values leave out spin–orbit coupling.", "The remaining notes are on the crystal's structure and ground state.", "In our tests on compounds of Rh, Ir, Pd, Pt or Au with oxygen or a halogen, the gap in r²SCAN was typically 30 to 50% narrower than HSE06's, which may itself be too wide."], "structure": {"cell": {"a": 9.637, "c": 11.674}, "sites": [["Sr", "18e", 0.3636, 0, 0.25], ["Cd", "6a", 0, 0, 0.25], ["Pt", "6b", 0, 0, 0], ["O", "36f", 0.0222, 0.1787, 0.3942]], "relaxed_in": "r²SCAN", "starting_structure": "a measured one from the Crystallography Open Database"}, "values": {"conductivity_W_per_m_K": 4.4, "conductivity_by_axis_W_per_m_K": {"a": 3.7, "b": 3.7, "c": 5.7}, "isotopically_pure_conductivity_W_per_m_K": 4.4, "conductivity_in_100_nm_grains_W_per_m_K": 3.2, "conductivity_by_axis_within_one_100_nm_grain_W_per_m_K": {"a": 2.7, "b": 2.7, "c": 4.3}, "frequency_below_which_heat_is_carried_in_100_nm_grains_cm-1": {"50%": 73, "90%": 197}, "percent_of_heat_by_the_lowest_three_branches_in_100_nm_grains": 59, "lattice_thermal_diffusivity_mm2_per_s": 1.8, "isochoric_heat_capacity_MJ_per_m3_K": 2.44, "heat_carriers": {"median_free_path_nm": 28, "median_speed_km_per_s": 2.7, "median_lifetime_ps": 8.7, "percent_of_heat_capacity_that_carries_half_the_heat": 0.98}, "frequency_below_which_heat_is_carried_cm-1": {"50%": 62, "90%": 165}, "percent_of_heat_by_frequency_cm-1": {"0 to 25": 8, "25 to 50": 32, "50 to 75": 25, "75 to 100": 12, "100 to 125": 5, "125 to 150": 6, "150 to 175": 3, "175 to 200": 2, "200 to 225": 1, "225 to 250": 1, "over 250": 5}, "percent_of_heat_by_branch": {"1": 20, "2": 23, "3": 26, "4": 3, "5": 3, "6": 2, "7 to 66": 23}, "modes_that_carry_the_most_heat": [{"branch": 3, "at": "q = (1/5, 0, 0)", "equivalent_wavevectors": 6, "frequency_cm-1": 40, "speed_km_per_s": 4.9, "lifetime_ps": 24, "percent_of_heat": 6.1}, {"branch": 3, "at": "q = (0, 0, 1/5)", "equivalent_wavevectors": 2, "frequency_cm-1": 33, "speed_km_per_s": 5.7, "lifetime_ps": 49, "percent_of_heat": 3.8}, {"branch": 1, "at": "q = (1/5, 0, 0)", "equivalent_wavevectors": 6, "frequency_cm-1": 22, "speed_km_per_s": 2.8, "lifetime_ps": 39, "percent_of_heat": 3.2}, {"branch": 3, "at": "q = (1/5, 0, 1/5)", "equivalent_wavevectors": 6, "frequency_cm-1": 51, "speed_km_per_s": 5.0, "lifetime_ps": 15, "percent_of_heat": 3.0}, {"branch": 3, "at": "q = (0, 1/5, 1/5)", "equivalent_wavevectors": 6, "frequency_cm-1": 50, "speed_km_per_s": 4.9, "lifetime_ps": 15, "percent_of_heat": 3.0}, {"branch": 2, "at": "q = (0, 1/5, 1/5)", "equivalent_wavevectors": 6, "frequency_cm-1": 30, "speed_km_per_s": 3.0, "lifetime_ps": 35, "percent_of_heat": 2.7}, {"branch": 2, "at": "q = (1/5, 0, 1/5)", "equivalent_wavevectors": 6, "frequency_cm-1": 29, "speed_km_per_s": 3.0, "lifetime_ps": 32, "percent_of_heat": 2.4}, {"branch": 2, "at": "q = (1/5, 0, 0)", "equivalent_wavevectors": 6, "frequency_cm-1": 23, "speed_km_per_s": 2.8, "lifetime_ps": 27, "percent_of_heat": 2.2}], "heat_capacity_weighted_anharmonic_linewidth_percent_of_frequency": 2.3, "cubic_forces_at_classical_thermal_displacements_percent_of_harmonic": 16, "four_phonon_percent_of_heat_carrying_phonons_scattering": 5, "tunnelling_percent_of_conductivity": 9}, "ground_state": {"method": "r²SCAN", "program": "dft", "energy_above_hull_meV_per_atom": 0, "magnetic_order": "none"}, "notes_on_the_results": {"notes": ["The conductivity would be 5% higher without four-phonon scattering, and unchanged in the relaxation-time approximation.", "Our own correction for the longest sound waves, which phono3py's mesh samples poorly, gives 12% of the conductivity.", "The grains' walls are taken to scatter every phonon. The conductivity in grains includes 0.38 W/(m K) of tunnelling, which was calculated again with the walls' scattering added to the modes' widths. The values by axis within one grain include tunnelling.", "Tunnelling isn't calculated again for the mean values without four-phonon scattering and with one isotope of each element, but is held at 0.38 W/(m K).", "By the fitted force constants, the lowest optical mode at Γ is 86 cm⁻¹, moving the atoms mostly perpendicular to c, with 79% of its kinetic energy on Cd and 15% on Sr; and the lowest mode of the waves that double the cell, at q = (1/2, 0, 1/2), is 64 cm⁻¹, moving the atoms mostly perpendicular to c, with 36% of its kinetic energy on Sr, 32% on Cd, 20% on Pt and 12% on O. A mode can be low because its atoms are heavy, so these shares needn't show which atom is held most loosely.", "A separate calculation of its harmonic spectrum, by frozen waves, found no imaginary mode at its own wavevectors."]}, "run_times": {"this_property": ["Drawing of randomly displaced supercells: 3 s on 4 vCPUs (Intel Xeon).", "r²SCAN single point, 52 runs: from 13 s (110 atoms, 2 k-points) to 36 s (110 atoms, 2×2×2 k-mesh) on 16 vCPUs, summing to 18 min.", "r²SCAN single point, 16 runs: from 30 s to 38 s (both of those: 66 atoms, 4 k-points) on 4 vCPUs (AMD EPYC), summing to 8.9 min.", "r²SCAN DFPT permittivity and Born charges with their ground state (22 atoms, 54 k-points, further k-points of its own for the field's response): 20 s on 16 vCPUs (AMD EPYC).", "phono3py and FourPhonon, phonon Boltzmann transport with three-phonon scattering and randomly sampled four-phonon processes, after a fit of force constants to given forces (22 atoms, 375 three-phonon q-points): 4.8 min on 16 vCPUs (Intel Xeon).", "Together these used 6.7 vCPU-hours."]}}